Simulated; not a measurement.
{"formula": "W2Fe3Pt4", "space_group": "C2/m", "property": "magnetic ground state among collinear orders", "method": {"name": "r²SCAN", "program": "dft", "known_error": "On metals of V to Ni other than oxides and halides in our tests, it told rightly whether a magnet has a net moment or is an antiferromagnet in 82 of 96, made strong magnets' net moments 14% too large on average, and gave moments to 13 of 22 that have no magnetic order. Its competing phases and elements may have used any of our builds. Put on one zero, their energies agreed within 0.13 meV per atom in nine of ten, but about one magnetic run in fifty ended in another state."}, "notes": ["The moments are spins alone, and a site's is that within a sphere whose radius is about 0.4 of its atom's shortest bond.", "A label such as Fe1 counts that element's sites, in the structure's order.", "The values with spin–orbit coupling rest on a further run, with no atom moved and the spins started along c. All the others leave it out.", "Moments that are too large can reverse the polarisation's sign, as they do in iron.", "r²SCAN puts the magnetic metals Cr, Fe and Co too low in energy beside many of their compounds, so one that has been made can seem unstable, most of all where that element is among its competing phases.", "In our tests r²SCAN made most magnetic metals' net moments too large, a few by over half. A weak moment can be several times too large, and even a large one may not be real."], "caution": "Some of these results are doubtful; see the notes after them.", "structure": {"cell": {"a": 8.717, "b": 3.874, "c": 8.08, "beta": 110.09}, "sites": [["W", "4i", 0.323, 0, 0.7643], ["Fe", "2a", 0, 0, 0], ["Fe", "4i", 0.3369, 0, 0.4466], ["Pt", "4i", 0.0093, 0, 0.3325], ["Pt", "4i", 0.3347, 0, 0.1107]], "relaxed_in": "r²SCAN", "starting_structure": "a calculated one from the Alexandria database"}, "values": {"magnetic_order": "ferrimagnetic", "kind_of_order_is_decided_in_this_method": true, "net_moment_μB_per_formula_unit": 7.02, "magnetisation_T": 0.64, "site_moments_μB": {"W": -0.6, "Fe1": 3.02, "Fe2": 2.8, "Pt1": 0.06, "Pt2": 0.05}, "spin_polarisation_at_fermi_level_percent": -55, "with_spin_orbit": {"sizes_of_spin_moments_μB": {"W": 0.57, "Fe": {"from": 2.8, "to": 3.02}}, "net_spin_moment_μB_per_formula_unit": 7.11}, "without_it_on_the_same_k_points": {"sizes_of_spin_moments_μB": {"W": 0.59, "Fe": {"from": 2.81, "to": 3.03}}, "net_spin_moment_μB_per_formula_unit": 7.08}, "list_of_orders": [{"order": "parallel spins on Fe1 and Fe2 with W opposed", "energy_meV_per_magnetic_atom": 0}, {"order": "spins opposed in none of the Fe2–Fe2 pairs at 2.67 Å, none at 2.77 Å and half of the Fe1–Fe2 pairs at 3.79 Å", "energy_meV_per_magnetic_atom": 56}, {"order": "spins opposed in all of the Fe2–Fe2 pairs at 2.67 Å, all at 2.77 Å and none of the Fe1–Fe2 pairs at 3.79 Å", "energy_meV_per_magnetic_atom": 78}]}, "ground_state": {"method": "r²SCAN", "program": "dft", "energy_above_hull_meV_per_atom": 93}, "notes_on_the_results": {"notes": ["By their coarse meshes of k-points, the list's energies can be several meV off.", "The polarisation is averaged over about 0.1 eV, and is negative since it favours the minority spin.", "This is the lowest state found from 16 collinear starts. The list's distances and energies, per Fe, are from rougher runs with fewer k-points, on the structure relaxed from parallel spins. With the two compared states relaxed and with the full k-points, the best other state whose large spins aren't parallel lies 50 meV per Fe higher. The list leaves out further states, from +103 up."]}}